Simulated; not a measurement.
{"formula": "MgGa2SnAs4", "space_group": "I-42m", "property": "point defect", "of": {"defect": "C on As's site"}, "method": {"name": "HSE06 supercell at one k-point, with the atoms held where r²SCAN+rVV10 left them after a search in PBEsol, and corrected for its size", "program": "VASP 6.6.1, with our DFT code for the band gap and the permittivities, and pydefect 0.10.1 for the correction", "known_error": "Only two deep acceptors' levels were checked, which were 0.06 and 0.13 eV deeper than measured."}, "notes": ["Charges from +1 to −1 were calculated, in a supercell of 48 atoms whose images lie 10.9 Å apart. There, at one mean-value k-point, away from Γ, VASP relaxed ten defect structures with PBEsol, and then, with r²SCAN+rVV10, the best at each charge that the defect held. A relaxation stops, often at its first step in the second functional, once it is predicted to gain under 4 meV more in the first or 8 meV in the second, and that gain is counted. One that runs out of steps may have up to 50 meV left. The size correction (after Kumagai and Oba) uses a static permittivity of 13.2 to 13.4 by axis.", "Only the nearest neighbours are listed, so longer bonds may be left out.", "A shallow level's depth isn't the hybrid's own, since the model takes its mass and permittivity from the study in r²SCAN.", "The remaining notes are on the crystal's structure and ground state.", "With spin–orbit coupling a gap in r²SCAN+rVV10 is usually too narrow, so it needn't be nearer the real one than the gap without."], "caution": "Some of these results are doubtful; see the notes after them.", "values": {"host_band_gap_eV": 1.17, "stable_charges": [0, -1], "transition_levels": [{"charges": "0/-1", "above_valence_band_eV": 0.03, "below_conduction_band_eV": 1.14, "kind": "shallow acceptor"}]}, "structure": {"cell": {"a": 5.819, "c": 11.735}, "sites": [["Mg", "2a", 0, 0, 0], ["Ga", "4d", 0, 0.5, 0.25], ["Sn", "2b", 0, 0, 0.5], ["As", "8i", 0.2471, 0.2471, 0.1333]], "relaxed_in": "r²SCAN+rVV10", "starting_structure": "a calculated one from the Alexandria database"}, "ground_state": {"method": "r²SCAN+rVV10", "program": "our DFT code", "energy_above_hull_meV_per_atom": 24, "magnetic_order": "none"}, "notes_on_the_results": {"notes": ["VASP then ran HSE06 on two of the defect's structures and on the perfect cell, with the atoms held. Those are the states that were stable in r²SCAN or might become so, and the hybrid hasn't tested any other charge. The valence-band top is the perfect cell's highest level, moved by r²SCAN's step from its k-point to the true top, and the gap of 1.2 eV is HSE06's by our DFT code. These values leave out spin–orbit coupling, which narrows the ground state's gap by 0.10 eV.", "As the Fermi level rises through the gap, the defect's charge goes from 0 to −1. (0/−1) is shallow: no deeper state of its hole was found, and a hydrogen-like model with a calculated band mass of 0.36 free-electron masses binds it by roughly 0.028 eV. No positive state was found to be stable in the gap.", "Counting from the valence-band top, the study from r²SCAN+rVV10's energies, in the same gap, has (0/−1) shallow, about 0.028 eV from the valence-band top by a hydrogen-like model.", "At a charge of −1, it has 2 Ga at 2.03 Å, 1 Mg at 2.18 Å and 1 Sn at 2.18 Å, where As had 2 Ga at 2.47 Å, 1 Mg at 2.57 Å and 1 Sn at 2.60 Å.", "In HSE06 some of the charge is in a band at a charge of 0, so that state is left out.", "These further numbers aren't settled. A state at a charge of 0 isn't counted, since some of the charge is in a band. If it is counted, then by HSE06's own states, at 0 and −1, (0/−1) lies 0.04 eV inside the valence band. The energy of so spread a hole depends on the cell. At its one k-point, the perfect crystal's highest filled level lies 0.37 eV below the valence-band top, and the hole gains up to 0.11 eV by exchange with itself.", "The remaining notes are on the crystal's structure and ground state.", "At its size, the gap in r²SCAN+rVV10 is typically 20 to 40% too narrow, by our tests, and can be under half the real one."]}, "run_times": {"this_property": ["Our DFT code, r²SCAN single point, 2 runs (8 atoms): 5 s (75 k-points) and 13 s (200 k-points) on 4 vCPUs (Intel Xeon).", "Our DFT code, r²SCAN single point with band energies, 3 runs (8 atoms): from 6 s (5×5×5 k-mesh, bands at 4 k-points) to 12 s (147 k-points, bands at 70 k-points) on 4 vCPUs, summing to 28 s.", "Our DFT code, HSE06 single point with band energies (8 atoms, 75 k-points, bands at 1 k-point): 58 s on 16 vCPUs (Intel Xeon).", "Our DFT code, r²SCAN DFPT Γ-point phonons, permittivity and Born charges with their ground state (8 atoms, 147 k-points, further k-points of its own for the field's response): 62 s on 16 vCPUs (AMD EPYC).", "pydefect, finite-size charge corrections, 10 runs: 2 to 3 s each on 4 vCPUs (Intel Xeon), summing to 22 s.", "Its runs, timed or not, include those on the perfect crystal, and the semilocal search for the defect's structures."]}}